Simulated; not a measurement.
{"formula": "Zr5NiSn3", "space_group": "P6_3/mcm", "property": "Bader charges", "method": {"name": "r²SCAN, with Bader's analysis of the density", "program": "our DFT code", "known_error": "In our tests on over 100 crystals, our DFT code's and VASP's mean charges of an element differed by 0.01 e in the median, and by about 0.3 e at most, in perchlorates, where our DFT code's match a calculation with all the electrons."}, "notes": ["Sites are numbered by element in the order of the structure's list, and are given only where an element's atoms differ by 0.05 e or more.", "A Bader charge is not an oxidation state: in a salt it's usually smaller, and in an alloy it also counts how the atoms share the space.", "Our own script averages the atoms' charges, and gives any maximum of the density on a bond between two like atoms of a non-metal or metalloid to those atoms.", "Electrons between the atoms, as in an electride, count as an atom's unless the density has a maximum there.", "The values leave out spin–orbit coupling."], "structure": {"cell": {"a": 8.64, "c": 5.854}, "sites": [["Zr", "4d", "1/3", "2/3", 0], ["Zr", "6g", 0.2519, 0, 0.25], ["Ni", "2b", 0, 0, 0], ["Sn", "6g", 0.608, 0, 0.25]], "relaxed_in": "r²SCAN", "starting_structure": "a calculated one from the Open Quantum Materials Database"}, "values": {"mean_charges_e": {"Zr": 1.22, "Ni": -1.4, "Sn": -1.57}, "charges_of_unlike_sites_e": {"Zr1": 1.01, "Zr2": 1.36}, "mean_basin_volumes_Å3": {"Zr": 16.5, "Ni": 18.7, "Sn": 29.4}}, "ground_state": {"method": "r²SCAN", "program": "our DFT code", "energy_above_hull_meV_per_atom": 27, "magnetic_order": "none"}, "run_times": {"this_property": ["Our DFT code, r²SCAN single point with Bader charges (18 atoms, 324 k-points): 31 s on 16 vCPUs (Intel Xeon)."]}}